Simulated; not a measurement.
{"formula": "Ti3VN4", "space_group": "Pm-3m", "property": "a calculation that gave no result", "of": {"calculation": "a search for hops in a learned potential", "settings": {"ion": "N", "by": "interstitial"}}, "method": {"name": "a search for hops in a learned potential, for the crystal as relaxed in r²SCAN", "program": "UPET 0.3.1, and the DFT code"}, "notes": ["The remaining notes are on the crystal's structure and ground state.", "r²SCAN can give a metal moments that are too large, or that the real one lacks, and can choose the wrong order."], "structure": {"cell": {"a": 4.22}, "sites": [["Ti", "3c", 0, 0.5, 0.5], ["V", "1a", 0, 0, 0], ["N", "1b", 0.5, 0.5, 0.5], ["N", "3d", 0.5, 0, 0]], "relaxed_in": "r²SCAN", "starting_structure": "an ordered model of a disordered alloy, made by putting other elements into a structure from the Materials Project or the Crystallography Open Database and relaxing it with the learned potential PET-OMat"}, "ground_state": {"method": "r²SCAN", "program": "dft", "energy_above_hull_meV_per_atom": 1, "magnetic_order": "antiferromagnetic"}, "notes_on_the_results": {"notes": ["No barrier is given for interstitial N, since the search in the learned potential failed to reach the saddle of a hop that may decide the barrier. So DFT had no sound path to calculate. The search ran in the learned potential PET-OMat, in a supercell of 64 atoms that repeats every 8.4 Å, with the crystal's lattice held. The interstitial and its saddles were then relaxed again in a cell of 256 atoms (14.6 Å), whose energies are given. The interstitial is at (0.00, 0.10, 0.38), with 1 V at 1.90 Å, 3 Ti at 1.94 to 2.24 Å and 1 N at 1.31 Å. Energies are counted from the interstitial's lowest form. The lowest hops are one of 0.66 Å, with its saddle at 0.23 eV (0.07 in the smaller cell); another of 0.66 Å, at 0.81 eV (1.01 in the smaller cell); one of 3.39 Å, at 0.81 eV (1.01 in the smaller cell); one of 3.11 Å, at 0.82 eV (1.01 in the smaller cell). Of 14 candidate hops, 4 were followed to a saddle. As the potential relaxes them, without DFT, the hops that it followed to a saddle cross the crystal in all three directions at 0.81 eV, which fails a check and may be far off. That figure doesn't count as a value. As the potential relaxes it, a form of the interstitial has equivalent places 0.6 Å apart, which the search counts as one. No saddle was sought for the step between them, so if the path needs that step, the barrier may be higher. Halfway along, and roughly relaxed by the potential in the smaller cell, one hop whose saddle wasn't reached lies at 0.75 eV. The search broke down there, so that is no result. Its band had its highest image at 11.51 eV when given up, which is no result either. Every barrier, place, length and energy here, but the perfect crystal's, comes from structures that the learned potential relaxed and DFT didn't. Fixed settings of the search for hops, unless a run says otherwise: BFGS relaxes the defect's forms to 0.015 eV/Å or for 150 steps, whichever comes first. A band starts with 5 to 9 images between its ends, and has springs of 1 eV/Å² and the improved tangent. FIRE moves it to 0.3 eV/Å or for 25 steps, and then, with its top image climbing and looser limits for the others, to 0.04 eV/Å or for 80 steps. A band that passes a resting place is split there. A top image that hasn't settled is then moved on its own, by BFGS. A hop is given up if its ends relax to other places, if over 0.12 eV/Å is left on its top image, or if an atom jumps over 2.2 Å between images. In a larger cell BFGS relaxes each form and saddle to 0.01 eV/Å or for 110 steps, with a saddle kept from moving along its band. Any band still running 120 minutes into the search is stopped, and so is any relaxation at 180 minutes. Within one search, any second potential only recalculates the energies, with no atom moved, and its figures aren't given here."]}, "run_times": {"this_calculation": ["The learned potential PET-OMat, relaxations and nudged elastic bands for an interstitial's hops (65 atoms, at least 4 paths, minima and saddles relaxed again with 257 atoms): 11 min on 16 vCPUs (Intel Xeon)."]}}